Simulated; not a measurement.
{"formula": "K2NaInP2", "space_group": "Ibam", "property": "band gap under pressure", "method": {"name": "r²SCAN+rVV10, from cells of slightly less and more volume with the shape and atoms relaxed, at 0 K", "program": "dft", "known_error": "In our tests of r²SCAN on nine mostly stiff crystals without moments, the gap's dE/d ln V was on average 1.0 eV from the measured one and its dE/dP 7 meV per GPa, though a soft crystal's error per GPa can be many times that."}, "notes": ["The remaining notes are on the crystal's structure and ground state.", "The gap in r²SCAN+rVV10 is typically 20 to 30% too narrow, by our tests."], "structure": {"cell": {"a": 6.591, "b": 14.84, "c": 6.591}, "sites": [["K", "8j", 0.2369, 0.1765, 0], ["Na", "4a", 0, 0, 0.25], ["In", "4b", 0.5, 0, 0.25], ["P", "8j", 0.2167, 0.4004, 0]], "relaxed_in": "r²SCAN+rVV10", "starting_structure": "a measured one from the Crystallography Open Database"}, "values": {"gap_slope_with_pressure_meV_per_GPa": 127, "gap_slope_with_log_volume_eV": -3.57, "least_direct_gap_slope_with_log_volume_eV": -3.84, "hydrostatic_bulk_modulus_GPa": 28.2}, "ground_state": {"method": "r²SCAN+rVV10", "program": "dft", "energy_above_hull_meV_per_atom": 0, "band_gap_eV": 1.6, "magnetic_order": "none"}, "notes_on_the_results": {"notes": ["With 2% less and more volume (steps of 0.02 in ln V), and the shape and atoms relaxed, the pressure changes by +0.59 and −0.54 GPa, which is a bulk modulus of 28.2 GPa. Each 1% of volume changes a by 0.37%, b by 0.32% and c by 0.31%.", "The r²SCAN+rVV10 gap changes by +72 meV when squeezed and by −71 meV when stretched, so dE/d ln V is −3.57 eV and dE/dP is 126.7 meV per GPa.", "The least direct gap changes by +78 meV when squeezed and by −76 meV when stretched, so its dE/d ln V is −3.84 eV and its dE/dP is 136.3 meV per GPa."]}, "run_times": {"this_property": ["r²SCAN+rVV10 relaxation in a fixed cell, 6 runs (12 atoms, 128 k-points): from 12 s (1 step) to 14 s (3 steps) on 16 vCPUs (AMD EPYC), summing to 77 s.", "r²SCAN+rVV10 single point with band energies, 2 runs (12 atoms, 32 k-points, bands at 31 k-points): 12 s each on 4 vCPUs (AMD EPYC).", "r²SCAN+rVV10 single point with band energies (12 atoms, 32 k-points, bands at 37 k-points): 6 s on 16 vCPUs (AMD EPYC).", "Together these used 24 vCPU-minutes."]}}